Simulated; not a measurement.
{"title": "SiH₂I₂(g) → SiH₂I* + I*, at two neighbouring rebonded atoms at a step's foot (bare Si and bare Si) on otherwise H-covered Si(001)-2×1 with rebonded SB steps", "sort": "dissociative adsorption", "process": "epitaxy on Si from the vapour, or its doping, pretreatment or contamination", "equation": "SiH₂I₂(g) → SiH₂I* + I*", "surface": "H-covered Si(001)-2×1 with rebonded SB steps: a strip of the top layer, three dimers long, that repeats every eight surface spacings. The steps cross its dimer rows, and the lower terrace's first atoms are bonded to their edges. Each dangling bond bears H, except at the reacting site. The site is two neighbouring rebonded atoms at a step's foot (Si and Si), which are bare. What it costs to uncover a site isn't counted. In the equation, * marks a group on the surface.", "molecules": ["diiodosilane"], "series": [{"series": "dissociative adsorption, as the face changes (reaction: SiH₂I₂(g) → SiH₂I* + I*; crystal: Si; cover of the other sites: H)", "what_changes": "the face", "here": "(001)-2×1 with rebonded SB steps, at two neighbouring rebonded atoms at a step's foot (bare Si and bare Si)"}, {"series": "dissociative adsorption, as the reaction changes (crystal: Si; face: (001)-2×1 with rebonded SB steps; cover of the other sites: H; at two neighbouring rebonded atoms at a step's foot (bare Si and bare Si))", "what_changes": "the reaction", "here": "SiH₂I₂(g) → SiH₂I* + I*"}], "method": {"slab": "The slab has 7 atomic layers, and was built at the bulk's r²SCAN+rVV10 lattice constants. Its lowest two layers are held, as is the underside's ending of H. The top's reconstruction and cover were chosen, and weren't tested against others. For this record DFT relaxed all but the 128 held atoms of the slab's 294 (Si₂₀₄H₉₀), in a periodic cell of 15.37 by 30.75 Å at 90° (4.73 nm²) that is 27.5 Å high.", "dft": "Plane-wave PAW DFT in our DFT code, with a cutoff of 510 eV (around which the plane waves fade out), the single k-point (0.25, 0.25), Gaussian smearing of 0.02 eV and a dipole correction. Each gas is one molecule in a box, at the same cutoff. Structures were converged on r²SCAN+rVV10's own forces, to 0.03 eV/Å unless a doubt says otherwise, by our optimiser, in which a learned potential only chooses the next point. Each energy is then a single point with a search for lower electronic states, magnetic ones included. The values in HSE06-D3(BJ), rev-vdW-DF2 and RPBE are such single points on r²SCAN+rVV10's structures, and not those methods' own minima or saddles. RPBE has no dispersion term, so can put a state that dispersion binds, as it does a large adsorbed molecule, far too high.", "search": "Paths were searched with the potential PET-MAD (PET-MAD-S 1.6, learned from r²SCAN without spin), with D3(BJ) added. From 2 choices of reacting atoms it relaxed 109 poses with the bonds half made, tried to climb from 19 of them to saddles, and drove the bonds from 10 other starts, and found 10 paths, repeats included. 3 of the lowest paths were then tried in DFT. The record gives one that runs downhill from the gas if there is one, and otherwise the lowest, preferring those without side reactions. Each saddle has a negative curvature in DFT, and was followed down on both sides. A lower path, or another reaction altogether, may exist. Any barrier between the gas and the path's start wasn't searched for in DFT.", "zero_point_terms": "They are harmonic, from the vibrations of 12 atoms at and around the reacting bonds, with all the others held. Each is for r²SCAN+rVV10's own states, and needn't suit a method whose value is between others."}, "known_errors": ["This sort of step missed our check against measurements. Against 3 measured activation energies of hydrides' and HCl's sticking on Si(001) and Ge(001), with zero-point terms added and the lowest of our mechanisms for each, r²SCAN+rVV10 was off by 0.33 eV on average (98% of their mean size), and too low in each. On the same structures the error was 0.26 eV (77%) in HSE06-D3(BJ), 0.21 eV (62%) in rev-vdW-DF2, 0.19 eV (57%) in RPBE. An apparent activation energy of sticking is only a rough measure of the saddle's energy from the gas.", "In 94 random steps of this kind, a second search with two to four times the tries found a path more than 0.1 eV lower, or one with no barrier, in 6, where barriers averaged 1.0 eV. Six slower ones hadn't ended, and neither search can find a mechanism that wasn't among its routes.", "On our structures, mostly of non-metals, VASP's single points repeated 133 of r²SCAN+rVV10's barriers to 0.008 eV on average (1% of their mean size), and 159 reaction energies to 0.012 eV (1%). A finer k-mesh moved such values by under 0.01 eV on average (under 1%), and by 0.17 eV at most.", "Energies are electronic ones, extrapolated to no smearing, with no zero-point, thermal or entropy terms and no spin–orbit coupling. They hold for this slab and coverage, and the slab's size wasn't varied for this case."], "reacting_bonds": {"site_and_mechanism": "SiH₂I goes to a surface Si atom and I to the other", "bonds_to_form": ["Si295–Si23", "I296–Si24"], "bonds_to_break": ["Si295–I296"]}, "outcome": "One saddle was found on the path.", "values": [{"quantity": "barrier", "definition": "The energy of the saddle less that of the adsorbed complex. The path itself starts 0.09 eV above the latter, and no barrier between those two was calculated.", "eV": null}, {"quantity": "saddle's energy from the gas", "definition": "The energy of the saddle less that of the reactants apart. It's negative where the saddle lies below the gas's level.", "eV": null}, {"quantity": "reverse barrier", "definition": "The energy of the saddle less that of the path's end.", "eV": {"r²SCAN+rVV10": 2.35, "HSE06-D3(BJ)": 2.36, "rev-vdW-DF2": 2.13, "RPBE": 2.06}, "agreement": "The slab's 3 methods with dispersion span 0.23 eV, or 10% of r²SCAN+rVV10's value.", "zero_point_term_to_add_eV": {"r²SCAN+rVV10": -0.03}}, {"quantity": "adsorption energy", "definition": "The energy of the adsorbed complex less that of the reactants apart. It's negative where the gas binds. In that state Si24–I296 formed already, though none of the step's bonds has parted. Only places near the reacting sites were searched.", "eV": {"r²SCAN+rVV10": -0.6, "HSE06-D3(BJ)": -0.91, "rev-vdW-DF2": -0.82, "RPBE": -0.05}, "agreement": "The slab's 3 methods with dispersion agree on the sign, and span 0.31 eV, or 52% of r²SCAN+rVV10's value. RPBE, without dispersion, has the same sign as r²SCAN+rVV10.", "zero_point_term_to_add_eV": {"r²SCAN+rVV10": -0.01}}, {"quantity": "reaction energy", "definition": "The energy of the path's end less that of the reactants apart. It's negative where the step releases energy. The product is the minimum in which this path ends, and may not be the lowest.", "eV": {"r²SCAN+rVV10": -2.84, "HSE06-D3(BJ)": -3.21, "rev-vdW-DF2": -2.86, "RPBE": -1.89}, "agreement": "The slab's 3 methods with dispersion agree on the sign, and span 0.37 eV, or 13% of r²SCAN+rVV10's value. RPBE, without dispersion, has the same sign as r²SCAN+rVV10.", "zero_point_term_to_add_eV": {"r²SCAN+rVV10": 0.02}}], "notes": ["In the potential, 8 of the 10 paths that were found reached the product with no saddle."], "states": {"about": "All of these are r²SCAN+rVV10's, unless a key names another method. An atom's number is its place in the cell, and a bonded neighbour is any atom within about 1.3 times the sum of the covalent radii, which at a saddle can be a mere contact. Energies count from the surface before the step, with any arriving gas far away. An imaginary wavenumber is from DFT's curvature along a direction that the optimiser's model gave, so its size is a lower limit. Stiff vibrations are the harmonic ones above 1300 cm⁻¹, of the atoms around the reacting bonds alone. Bader's charges are left out where their basins were doubtful, and on a slab with covalent bonds between like atoms, where their signs can mislead. Löwdin's are on another scale, and are too positive by the electrons that their orbitals miss, as their mean shows. Atoms' moments are Hirshfeld's. A slab's gap and edges are those of the whole thin slab at its k-points, surface states and underside included, so they aren't the material's own. Those points omit Γ, so they can overstate even the slab's gap, and serve only to compare states. Where a molecule has no bound empty level, its LUMO is a state of its box. The dipole is the whole cell's, and is positive where its positive end is on top.", "in_order": [{"state": "the surface before the step", "is": "a minimum", "bonded_neighbours_Å": {"Si23": "Si55 2.37, Si54 2.38, Si27 2.50", "Si24": "Si55 2.37, Si56 2.38, Si28 2.50"}, "loewdin_charges_e": {"Si23": 0.04, "Si24": 0.04, "mean of all atoms": 0.04}, "moments_muB": {"cell": 0.0, "Si24": 0.59, "Si23": -0.59}, "gap_eV": {"r²SCAN+rVV10": 1.2, "HSE06-D3(BJ)": 1.56}, "band_edges_from_the_vacuum_eV": {"r²SCAN+rVV10": {"highest_filled": -5.09, "lowest_empty": -3.89}, "HSE06-D3(BJ)": {"highest_filled": -5.27, "lowest_empty": -3.71}}, "dipole_e_Å": 0.45}, {"state": "the arriving gas", "is": "a molecule of SiH₂I₂", "lengths_Å": {"Si295–I296": 2.44}, "stiff_vibrations_per_cm": [2246, 2263], "bonded_neighbours_Å": {"Si295": "H298 1.48, H299 1.48, I296 2.44, I297 2.44", "I296": "Si295 2.44"}, "loewdin_charges_e": {"Si295": 0.59, "I296": -0.1, "mean of all atoms": 0.06}, "homo_lumo_gap_eV": {"r²SCAN+rVV10": 4.9, "HSE06-D3(BJ)": 5.47}}, {"state": "the adsorbed complex", "is": "a minimum off the path, the lowest that was found with the gas whole, which may lie at another site", "energy_eV": -0.6, "lengths_Å": {"Si295–I296": 2.52, "I296–Si24": 2.74, "Si295–Si23": 3.43}, "stiff_vibrations_per_cm": [2225, 2305], "bonded_neighbours_Å": {"Si23": "Si55 2.41, Si54 2.44, Si27 2.58", "Si24": "Si55 2.36, Si56 2.38, Si28 2.51, I296 2.74", "Si295": "H299 1.47, H298 1.47, I297 2.45, I296 2.52", "I296": "Si295 2.52, Si24 2.74"}, "loewdin_charges_e": {"Si23": -0.22, "Si24": 0.15, "Si295": 0.56, "I296": 0.17, "mean of all atoms": 0.04}, "gap_eV": {"r²SCAN+rVV10": 1.03, "HSE06-D3(BJ)": 1.41}, "dipole_e_Å": 0.74}, {"state": "the path's start", "is": "a minimum", "energy_eV": -0.5, "lengths_Å": {"Si295–Si23": 3.82, "I296–Si24": 2.79, "Si295–I296": 2.53}}, {"state": "the saddle", "is": "a saddle", "energy_eV": -0.49, "lengths_Å": {"Si295–Si23": 3.41, "I296–Si24": 2.75, "Si295–I296": 2.56}, "angles_deg": {"I296–Si295–Si23": 83, "Si295–I296–Si24": 103}, "imaginary_wavenumber_per_cm": 65, "stiff_vibrations_per_cm": [2220, 2243], "bonded_neighbours_Å": {"Si23": "Si55 2.41, Si54 2.44, Si27 2.57", "Si24": "Si55 2.37, Si56 2.39, Si28 2.50, I296 2.75", "Si295": "H298 1.47, H299 1.48, I297 2.42, I296 2.56", "I296": "Si295 2.56, Si24 2.75"}, "loewdin_charges_e": {"Si23": -0.22, "Si24": 0.16, "Si295": 0.55, "I296": 0.15, "mean of all atoms": 0.04}, "gap_eV": {"r²SCAN+rVV10": 0.93, "HSE06-D3(BJ)": 1.32}, "dipole_e_Å": 0.73}, {"state": "the path's end", "is": "a minimum", "energy_eV": -2.84, "lengths_Å": {"Si295–Si23": 2.36, "I296–Si24": 2.49, "Si295–I296": 3.86}, "stiff_vibrations_per_cm": [2205, 2226], "bonded_neighbours_Å": {"Si23": "Si295 2.36, Si55 2.39, Si54 2.40, Si27 2.53", "Si24": "Si56 2.39, Si55 2.39, Si28 2.50, I296 2.49", "Si295": "H299 1.48, H298 1.48, Si23 2.36, I297 2.48", "I296": "Si24 2.49"}, "loewdin_charges_e": {"Si23": 0.01, "Si24": 0.18, "Si295": 0.43, "I296": -0.11, "mean of all atoms": 0.04}, "gap_eV": {"r²SCAN+rVV10": 1.41, "HSE06-D3(BJ)": 1.85}, "dipole_e_Å": 0.31}]}, "structures": {"about": "Positions in Å of the reacting groups and the atoms that hold them, with the vacuum along +z. The slab is periodic in its plane, so two bonded atoms may be printed a cell apart. The minima and saddles are r²SCAN+rVV10's.", "the path's start": "Si23 7.71 10.53 14.07; Si24 11.44 10.69 13.48; Si27 7.75 13.06 13.60; Si28 11.46 13.19 13.53; Si54 5.85 9.90 12.60; Si55 9.44 9.85 12.52; Si56 13.47 9.85 12.55; Si295 9.64 7.98 16.15; I296 11.24 9.94 16.16; I297 7.76 8.35 17.60; H298 9.31 7.79 14.72; H299 10.46 6.89 16.72", "the saddle": "Si23 7.74 10.54 14.03; Si24 11.43 10.68 13.49; Si27 7.75 13.07 13.59; Si28 11.46 13.19 13.54; Si54 5.86 9.89 12.61; Si55 9.46 9.86 12.48; Si56 13.47 9.85 12.56; Si295 9.24 8.12 15.92; I296 11.10 9.87 16.09; I297 7.36 8.48 17.40; H298 9.00 7.86 14.48; H299 9.98 7.00 16.53", "the path's end": "Si23 7.71 10.60 13.76; Si24 11.52 10.67 13.69; Si27 7.75 13.12 13.59; Si28 11.47 13.16 13.55; Si54 5.75 9.87 12.57; Si55 9.60 9.84 12.52; Si56 13.47 9.88 12.54; Si295 7.84 9.35 15.75; I296 11.63 9.97 16.08; I297 5.78 8.01 16.07; H298 8.89 8.32 15.60; H299 8.05 10.12 17.00"}, "run_times": ["relaxations with the learned potential PET-MAD and D3(BJ) (294 atoms): 71 s on 8 vCPUs (AMD EPYC).", "r²SCAN+rVV10 relaxation in our DFT code, with the learned potential PET-MAD choosing the steps, 4 runs (294 atoms): 147 to 1,146 s each on 16 vCPUs (AMD EPYC, Intel Xeon).", "a run of our DFT code that needed more memory, 5 runs (294 to 299 atoms): 178 to 494 s each on 16 vCPUs (AMD EPYC, Intel Xeon).", "r²SCAN+rVV10 single point in our DFT code, with a search for lower electronic states, 11 runs (294 to 299 atoms): 245 to 1,131 s each on 32 vCPUs (AMD EPYC, AMD EPYC 9755, Intel Xeon).", "search for the step's paths with the learned potential PET-MAD and D3(BJ) (299 atoms): 3,115 s on 16 vCPUs (Intel Xeon).", "r²SCAN+rVV10 relaxation in our DFT code, with the learned potential PET-MAD choosing the steps, 4 runs (294 to 299 atoms): 443 to 3,189 s each on 32 vCPUs (AMD EPYC, Intel Xeon).", "r²SCAN+rVV10 relaxation of a molecule in our DFT code, with the learned potential PET-MAD choosing the steps (5 atoms): 22 s on 8 vCPUs (AMD EPYC).", "r²SCAN+rVV10 single point of a molecule in our DFT code, with a search for lower electronic states (5 atoms): 25 s on 8 vCPUs (AMD EPYC).", "r²SCAN+rVV10 search for saddles and their ends in our DFT code, with the learned potential PET-MAD choosing the steps (299 atoms): 13,031 s on 32 vCPUs (Intel Xeon).", "rev-vdW-DF2 single point of a molecule in our DFT code, with a search for lower electronic states (5 atoms): 13 s on 8 vCPUs (AMD EPYC).", "RPBE single point of a molecule in our DFT code, with a search for lower electronic states (5 atoms): 8 s on 8 vCPUs (AMD EPYC).", "HSE06-D3(BJ) single point of a molecule in our DFT code, with a search for lower electronic states (5 atoms): 17 s on 8 vCPUs (AMD EPYC).", "rev-vdW-DF2 single point in our DFT code, with a search for lower electronic states (294 atoms): 309 s on 32 vCPUs (AMD EPYC).", "RPBE single point in our DFT code, with a search for lower electronic states (294 atoms): 213 s on 32 vCPUs (AMD EPYC).", "HSE06-D3(BJ) single point in our DFT code, with a search for lower electronic states (294 atoms): 51 s on one H200.", "rev-vdW-DF2 single points on 3 structures in our DFT code, with a search for lower electronic states (299 atoms): 1,398 s on 32 vCPUs (Intel Xeon).", "RPBE single points on 3 structures in our DFT code, with a search for lower electronic states (299 atoms): 949 s on 16 vCPUs (AMD EPYC).", "HSE06-D3(BJ) single points on 3 structures in our DFT code, with a search for lower electronic states (299 atoms): 4,865 s on 32 vCPUs (Intel Xeon).", "r²SCAN+rVV10 force constants by finite differences in our DFT code, 3 runs (299 atoms): 2,563 to 2,640 s each on 16 vCPUs (AMD EPYC).", "r²SCAN+rVV10 force constants by finite differences in our DFT code (5 atoms): 101 s on 8 vCPUs (AMD EPYC).", "r²SCAN+rVV10 force constants by finite differences in our DFT code (294 atoms): 4,057 s on 32 vCPUs (AMD EPYC)."]}